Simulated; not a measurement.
{"formula": "Hf2N2Se", "space_group": "P6_3/mmc", "property": "point defect", "of": {"defect": "N on Se's site"}, "method": {"name": "DD-RSH-CAM supercell at one k-point, with the atoms held where r²SCAN left them after a search in PBEsol, and corrected for its size", "program": "VASP 6.6.1, with our DFT code for the band gap and the permittivities, and pydefect 0.10.1 for the correction"}, "notes": ["Charges from +1 to −1 were calculated, in a supercell of 70 atoms whose images lie 9.6 Å apart. There, at one mean-value k-point, away from Γ, VASP relaxed nine defect structures with PBEsol, and then, with r²SCAN, the best at each charge that the defect held. A relaxation stops, often at its first step in the second functional, once it is predicted to gain under 4 meV more in the first or 8 meV in the second, and that gain is counted. One that runs out of steps may have up to 50 meV left. The size correction (after Kumagai and Oba) uses a static permittivity of 18 to 28 by axis.", "Only the nearest neighbours are listed, so longer bonds may be left out.", "A shallow level's depth isn't the hybrid's own, since the model takes its mass and permittivity from the study in r²SCAN."], "caution": "Some of these results are doubtful; see the notes after them.", "values": {"host_band_gap_eV": 1.55, "stable_charges": [0, -1], "transition_levels": [{"charges": "0/-1", "above_valence_band_eV": 0.01, "below_conduction_band_eV": 1.54, "kind": "shallow acceptor"}]}, "structure": {"cell": {"a": 3.616, "c": 13.185}, "sites": [["Hf", "4f", "1/3", "2/3", 0.0981], ["N", "4f", "1/3", "2/3", 0.5659], ["Se", "2b", 0, 0, 0.25]], "relaxed_in": "r²SCAN", "starting_structure": "a calculated one from the Open Quantum Materials Database"}, "ground_state": {"method": "r²SCAN", "program": "our DFT code", "energy_above_hull_meV_per_atom": 0, "magnetic_order": "none"}, "notes_on_the_results": {"notes": ["VASP then ran DD-RSH-CAM on two of the defect's structures and on the perfect cell, with the atoms held. Those are the states that were stable in r²SCAN or might become so, and the hybrid hasn't tested any other charge. The valence-band top is the perfect cell's highest level, moved by r²SCAN's step from its k-point to the true top, and the gap of 1.5 eV is DD-RSH-CAM's by our DFT code. These values leave out spin–orbit coupling, which narrows the ground state's gap by 0.04 eV. DD-RSH-CAM's share of exact exchange falls from 100% at short range to 12% at long range, which is the inverse of the crystal's electronic permittivity, and is half way between at 0.3 Å. Where a band edge is made of d levels whose shell isn't full, DD-RSH-CAM's gap can be far too wide: by 1 to 3 eV in the monoxides from MnO to NiO (Liu et al., 2020, J. Phys.: Condens. Matter 32, 015502). In our tests it is 0.7 eV too wide in TiO₂, whose shell is empty, and in LiCoO₂, whose cobalt has no moment, it is 6.5 eV where HSE06 gives 4.2.", "As the Fermi level rises through the gap, the defect's charge goes from 0 to −1. (0/−1) is shallow: no deeper state of its hole was found, and a hydrogen-like model with a calculated band mass of 0.44 free-electron masses binds it by roughly 0.014 eV. No positive state was found to be stable in the gap.", "Counting from the valence-band top, the study from r²SCAN's energies, in HSE06's gap of 1.5 eV, has (0/−1) shallow, about 0.014 eV from the valence-band top by a hydrogen-like model.", "At a charge of −1, it has 3 Hf at 2.11 Å and 3 N at 2.71 Å, where Se had 6 Hf at 2.89 Å and 6 N at 3.20 Å (of which 3 Hf are now 3.68 Å away and 3 N are now 3.90 Å away), and lies 0.9 Å off the site.", "In DD-RSH-CAM some of the charge is in a band at a charge of 0, so that state is left out.", "These further numbers aren't settled. A state at a charge of 0 isn't counted, since some of the charge is in a band. If it is counted, then by DD-RSH-CAM's own states, at 0 and −1, (0/−1) lies 0.10 eV inside the valence band. The energy of so spread a hole depends on the cell. At its one k-point, the perfect crystal's highest filled level lies 0.39 eV below the valence-band top, and the hole gains up to 0.21 eV by exchange with itself.", "The remaining notes are on the crystal's structure and ground state.", "An estimate puts this formula's other structure higher. It rests on a stored DFT result in VASP's r²SCAN+rVV10, shifted by a fit to the scale of our DFT code's r²SCAN. Only the shift depends on a structure that a learned potential relaxed.", "At its size, the gap in r²SCAN is typically 20 to 40% too narrow, by our tests, and can be under half the real one."], "on_the_method": {"known_error": "This sort of defect wasn't checked systematically, but donors' levels deeper than 0.1 eV were 0.4 eV from measured ones on average, and anion vacancies' 0.2 eV."}}, "run_times": {"this_property": ["Our DFT code, r²SCAN DFPT permittivity and Born charges with their ground state (10 atoms, 128 k-points, further k-points of its own for the field's response): 15 s on 16 vCPUs (AMD EPYC).", "Our DFT code, RPA@r²SCAN dielectric matrix at one q-point with its ground state (10 atoms, 9 k-points, 1,340 empty bands, 150 eV screening cutoff): 33 s on 16 vCPUs (Intel Xeon).", "Our DFT code, DD-RSH-CAM single point (10 atoms, 128 k-points): 34 s on 16 vCPUs (AMD EPYC).", "Our DFT code, DD-RSH-CAM's screened stand-in single point with band energies (10 atoms, 128 k-points, bands at 1 k-point): 43 s on 16 vCPUs (AMD EPYC).", "Our DFT code, r²SCAN single point (10 atoms, 98 k-points): 5 s on 4 vCPUs (AMD EPYC).", "Our DFT code, HSE06 single point with band energies (10 atoms, 128 k-points, bands at 1 k-point): 47 s on 16 vCPUs (AMD EPYC).", "Our DFT code, r²SCAN single point with band energies (10 atoms, 192 k-points, bands at 4 k-points): 5 s on 4 vCPUs (AMD EPYC).", "Our DFT code, r²SCAN DFPT Γ-point phonons, permittivity and Born charges with their ground state (10 atoms, 128 k-points, further k-points of its own for the field's response): 25 s on 16 vCPUs (AMD EPYC).", "pydefect, finite-size charge corrections, 12 runs: 2 to 4 s each on 4 vCPUs, summing to 35 s.", "Its runs, timed or not, include those on the perfect crystal, and the semilocal search for the defect's structures."]}}